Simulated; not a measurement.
{"formula": "Cs2Ac2ZrSe6", "space_group": "C2/m", "property": "point defect", "of": {"defect": "Se vacancy", "site": ["Se", "8j", 0.2149, 0.149, 0.6884]}, "method": {"name": "DD-RSH-CAM supercell at one k-point, with the atoms held where r²SCAN+rVV10 left them after a search in PBEsol, and corrected for its size", "program": "VASP 6.6.1, with our DFT code for the band gap and the permittivities, and pydefect 0.10.1 for the correction", "known_error": "Seven anion vacancies' levels were 0.2 eV from measured ones on average."}, "notes": ["The remaining notes are on the crystal's structure and ground state.", "The gap in r²SCAN+rVV10 is typically 20 to 30% too narrow, by our tests.", "With spin–orbit coupling a gap in r²SCAN+rVV10 is usually too narrow, so it needn't be nearer the real one than the gap without."], "caution": "Some of these results are doubtful; see the notes after them.", "structure": {"cell": {"a": 7.598, "b": 12.943, "c": 8.81, "beta": 107.26}, "sites": [["Cs", "4g", 0, 0.174, 0], ["Ac", "4h", 0, 0.334, 0.5], ["Zr", "2c", 0, 0, 0.5], ["Se", "4i", 0.2288, 0, 0.3124], ["Se", "8j", 0.2149, 0.149, 0.6884]], "relaxed_in": "r²SCAN+rVV10", "starting_structure": "a calculated one from the Alexandria database"}, "values": {"stable_charges": null, "transition_levels": null}, "ground_state": {"method": "r²SCAN+rVV10", "program": "our DFT code", "energy_above_hull_meV_per_atom": 68, "magnetic_order": "none"}, "notes_on_the_results": {"notes": ["Charges from +2 to 0 were calculated, in a supercell of 55 atoms whose images lie 12.9 Å apart. There, at one mean-value k-point, away from Γ, VASP relaxed six defect structures with PBEsol, and then, with r²SCAN+rVV10, the best at each charge that the defect held. A relaxation stops, often at its first step in the second functional, once it is predicted to gain under 4 meV more in the first or 8 meV in the second, and that gain is counted. One that runs out of steps may have up to 50 meV left. The size correction (after Kumagai and Oba) uses a static permittivity of 6.8 to 16.9 by axis. Of two sites it is on the one that is lowest at a charge of +2, by 0.13 eV in PBEsol. Its other charges were started only there, and on another site its levels may differ.", "VASP then ran DD-RSH-CAM on three of the defect's structures and on the perfect cell, with the atoms held. Those are the states that were stable in r²SCAN or might become so, and the hybrid hasn't tested any other charge. The valence-band top is the perfect cell's highest level, moved by r²SCAN's step from its k-point to the true top, and the gap of 3.4 eV is DD-RSH-CAM's by our DFT code. These values leave out spin–orbit coupling, which narrows the ground state's gap by 0.14 eV. DD-RSH-CAM's share of exact exchange falls from 100% at short range to 20% at long range, which is the inverse of the crystal's electronic permittivity, and is half way between at 0.4 Å. Where a band edge is made of d levels whose shell isn't full, DD-RSH-CAM's gap can be far too wide: by 1 to 3 eV in the monoxides from MnO to NiO (Liu et al., 2020, J. Phys.: Condens. Matter 32, 015502). In our tests it is 0.7 eV too wide in TiO₂, whose shell is empty, and in LiCoO₂, whose cobalt has no moment, it is 6.5 eV where HSE06 gives 4.2.", "Its levels in DD-RSH-CAM aren't settled, since at a charge of 0 a carrier has a wide orbital, which in so small a cell gains up to 0.3 eV too much by exchange with itself.", "Counting from the valence-band top, the study from r²SCAN+rVV10's energies, in HSE06's gap of 2.7 eV, has (+2/+1) at 1.81 eV; (+1/0) not settled. That puts (+2/+1) 0.88 eV below HSE06's conduction-band bottom.", "These further numbers aren't settled. By DD-RSH-CAM's own states, at +2, +1 and 0, (+2/+1) lies 0.93 eV below the conduction-band bottom, and (+1/0) lies 0.03 eV below the conduction-band bottom. The energy of so spread an electron depends on the cell. At its one k-point, the perfect crystal's lowest empty level lies 0.31 eV above the conduction-band bottom, and the electron gains up to 0.29 eV by exchange with itself."]}, "run_times": {"this_property": ["Our DFT code, r²SCAN DFPT permittivity and Born charges with their ground state (11 atoms, 45 k-points, 144-point k-mesh for the field's response in a reduced basis): 6.9 min on 16 vCPUs (Intel Xeon).", "Our DFT code, RPA@r²SCAN dielectric matrix at one q-point with its ground state (11 atoms, 1 k-point, 1,726 empty bands, 150 eV screening cutoff): 46 s on 16 vCPUs (Intel Xeon).", "Our DFT code, DD-RSH-CAM single point (11 atoms, 3×3×3 k-mesh): 2.6 min on 16 vCPUs (AMD EPYC).", "Our DFT code, DD-RSH-CAM's screened stand-in single point with band energies (11 atoms, 3×3×3 k-mesh, bands at 2 k-points): 2.5 min on 32 vCPUs (Intel Xeon).", "Our DFT code, r²SCAN single point, 2 runs (11 atoms): 26 s (3×3×3 k-mesh) and 26 s (100 k-points) on 4 vCPUs.", "Our DFT code, r²SCAN single point with band energies (11 atoms, 3×3×3 k-mesh, bands at 77 k-points): 9 s on 16 vCPUs (AMD EPYC).", "Our DFT code, r²SCAN single point with band energies, 2 runs (11 atoms): 16 s (3×3×3 k-mesh, bands at 10 k-points) and 47 s (48 k-points, bands at 4 k-points) on 4 vCPUs.", "Our DFT code, HSE06 single point with band energies (11 atoms, 3×3×3 k-mesh, bands at 3 k-points): 99 s on 32 vCPUs (AMD EPYC).", "Our DFT code, r²SCAN DFPT Γ-point phonons, permittivity and Born charges with their ground state (11 atoms, 45 k-points, 144-point k-mesh for the field's response in a reduced basis): 19 min on 16 vCPUs (Intel Xeon).", "pydefect, finite-size charge corrections, 8 runs: 2 to 3 s each on 4 vCPUs, summing to 19 s.", "Its runs, timed or not, include those on the perfect crystal, and the semilocal search for the defect's structures."]}}